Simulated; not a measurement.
{"formula": "V2RuPt2", "space_group": "C2/m", "property": "orbital make-up of the electronic states", "method": {"name": "r²SCAN, with Löwdin's projections of the states", "program": "our DFT code", "known_error": "In our tests on 61 crystals, our DFT code and VASP agreed within 0.05 eV on a centre and 1 point on a share nine times in ten, but another choice of orbitals often changes a share by 10 to 60% of itself, and typically moves a centre by 0.1 eV, or by 0.3 for an early metal's d and 0.7 for a metal's p."}, "notes": ["Our DFT code projects the states on free atoms' orbitals, made orthogonal by Löwdin's method, and our own script averages over energy, so counts and shares are approximate.", "A shell's centre is the mean energy of the middle 80% of its filled states, over all its element's atoms, and its marks are the means around their 10% and 90% points. Its count includes its share of the bonds, so a formally empty shell has one too.", "Energies are from the Fermi level, and states are counted down to −12 eV, or −17 for V 3d. A shell may have gaps between its marks, so its centre is a mean and needn't be a level. Weight in a distant band can pull a mark far out, and the centre too.", "Densities of states are of both spins, and are converged to about 5%, except beside narrow peaks and in dips. Those at the Fermi level are averaged over about 0.1 eV, so beside a steep edge they take in its tail.", "The rest of the states lies in shells that aren't named, such as most elements' outer s, or in no orbital, as between the atoms. Most metals' empty p shells aren't projected on, so their neighbours' counts and shares take in part of that weight.", "These states are calculated without spin–orbit coupling, which would split Pt 5d.", "The remaining notes are on the crystal's structure and ground state.", "r²SCAN can give a metal moments that are too large, or that the real one lacks, and can choose the wrong order."], "values": {"filled_shells": {"V 3d": {"electrons_per_atom": 3.8, "centre_eV": -2.1, "lower_mark_eV": -5.3, "upper_mark_eV": -0.3}, "Ru 4d": {"electrons_per_atom": 7.3, "centre_eV": -2.8, "lower_mark_eV": -5.7, "upper_mark_eV": -0.8}, "Pt 5d": {"electrons_per_atom": 8.8, "centre_eV": -4.24, "lower_mark_eV": -6.0, "upper_mark_eV": -1.7}}, "states_at_the_fermi_level_per_eV_per_atom": 0.71, "mean_states_per_eV_per_atom_in_ranges_from_the_fermi_level": {"−1.5 to 0 eV": 0.97, "−0.3 to 0 eV": 0.8, "0 to 0.3 eV": 0.62, "0 to 1.5 eV": 1.1}, "shares_at_the_fermi_level_percent": {"V 3d": 56, "Ru 4d": 19, "Pt 5d": 15, "the rest": 10}, "states_at_the_fermi_level_per_eV_per_atom_of_its_element": {"V 3d": 1.0, "Ru 4d": 0.66, "Pt 5d": 0.27}}, "structure": {"cell": {"a": 8.452, "b": 3.83, "c": 5.942, "beta": 132.59}, "sites": [["V", "4i", 0.4096, 0, 0.1986], ["Ru", "2a", 0, 0, 0], ["Pt", "4i", 0.202, 0, 0.612]], "relaxed_in": "r²SCAN", "starting_structure": "a calculated one from the Alexandria database"}, "ground_state": {"method": "r²SCAN", "program": "our DFT code", "energy_above_hull_meV_per_atom": 95, "magnetic_order": "antiferromagnetic"}, "notes_on_the_results": {"notes": ["Within 1.5 eV of the Fermi level the density of states, per eV and atom and averaged over about 0.1 eV, is highest (1.40) at +0.70 eV. Within 1.5 eV of the Fermi level it is lowest (0.59) at +0.15 eV."]}, "run_times": {"this_property": ["Our DFT code, r²SCAN single point with density of states (10 atoms, 400 k-points, 2,888-point k-mesh for the density of states, spin-polarised): 81 s on 16 vCPUs (AMD EPYC)."]}}